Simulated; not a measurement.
{"material": "amorphous In₇₇Hf₂₃ oxide", "family": "amorphous oxide semiconductors", "design": {"base": "In", "second": "Hf", "second_percent": 23, "third": null, "third_percent": 0, "fourth": null, "fourth_percent": 0}, "nominal_atomic_percent": {"Hf": 8.8, "In": 29.45, "O": 61.76}, "method": "The learned potential PET-MAD-S 1.6 cooled 6 melts of about 102 atoms (starting temperature 4200 to 4400 K) at 92 to 97 K/ps, with its pressure corrected to DFT's, to 45% of their starting temperature, and then to 300 K in a few ps. r²SCAN+rVV10 then relaxed each glass's atoms and volume at 0 K. Springs kept the hot anions from pairing. So fast a quench leaves more disorder than a real glass has, and the composition may really crystallise or unmix. VASP then calculated the cells in r²SCAN+rVV10 at one k-point, without spin. A cell counts as relaxed if no force is over 0.15 eV/Å. A learned potential proposes how the ions follow a strain or a field, and directions in which it slides are pinned. That can leave one cell's modulus a fifth too high. The moduli are Voigt's averages, an upper bound. Neighbours are counted within 1.32 times the cation's usual distance to its three nearest anions, and their means are over the cations. The mean bond length averages each kind of bond's median. The formation energy is from the elements' crystals and molecules, whose runs had their own cutoff and k-meshes, with no correction. The electrons' responses are plain r²SCAN's. ε∞ is from our DFT code, by perturbation theory on a 3×3×3 mesh, with the cells as VASP had relaxed them. The ions' part of κ is VASP's, with Born charges from a finite field at one k-point. The spectrum is VASP's, of independent electrons on a 3×3×3 mesh, with the empty bands raised by HSE06's shift. Tauc's line is fitted where α is 30,000 to 200,000 per cm, and no gap is given where it ends well below the cells' lowest transitions. The index is at 633 nm, from our DFT code's ε∞, with that spectrum's dispersion.", "check_against_measurements": {"summary": "Against measurements on dense films and bulk glasses of oxides and oxynitrides, this method's mean error, and its root-mean-square error in a change, were: density 1% low and 5% (45 cases); Young's modulus 18% low and 21% (29 cases); index 1% high and 3% (34 cases); dielectric constant κ 3% low and 37% (76 cases); Tauc gap 13% low and 23% (31 cases, and 1 with no value). Over amorphous materials of all sorts, they were 1% high and 2% for 50 bond lengths, and 1% high and 13% for 53 coordination numbers. No formation energy or thermal conductivity was compared. Those cases had ε∞ from VASP's finite field at one k-point, so the index and κ with our DFT code's ε∞ haven't been compared with measurements.", "properties": {"density": {"bar": "met", "least_change_taken_as_resolved": "12%"}, "Young's modulus": {"bar": "missed, with an error in a change of 21% (23% among films), against a bar of 11% and 64% for predicting no change", "least_change_taken_as_resolved": "26%"}, "refractive index": {"bar": "missed, with an error in a change of 4.1% among films, against a bar of 3.5% and 19% for predicting no change", "least_change_taken_as_resolved": "7%"}, "dielectric constant κ": {"bar": "missed, with an error in a change of 37% (45% among films), against a bar of 15% and 90% for predicting no change", "least_change_taken_as_resolved": "57%"}, "mean bond length": {"bar": "missed, with an error in a change of 2.7% among films, against a bar of 2% and 22% for predicting no change", "least_change_taken_as_resolved": "4%"}, "mean coordination number": {"bar": "missed, with an error in a change of 13% (15% among films), against a bar of 10% and 69% for predicting no change", "least_change_taken_as_resolved": "17%"}}}, "density_g_per_cm3": {"mean": 7.49, "standard_error": 0.047, "cells": 6}, "youngs_modulus_gpa": {"mean": 121.079, "standard_error": 2.697, "cells": 6}, "refractive_index": {"mean": 2.146, "standard_error": 0.011, "cells": 4}, "static_dielectric_constant": {"mean": 17.837, "standard_error": 0.997, "cells": 4}, "mean_coordination": {"mean": 5.825, "standard_error": 0.044, "cells": 6}, "mean_bond_length_angstrom": {"mean": 2.147, "standard_error": 0.003, "cells": 6}, "formation_energy_ev_per_atom": {"mean": -2.276, "standard_error": 0.006, "cells": 6}, "reuss_lower_bound_on_youngs_modulus_gpa": 111.41, "neighbours": {"Hf": {"O": {"number": 6.278, "median_distance_angstrom": 2.106}}, "In": {"O": {"number": 5.689, "median_distance_angstrom": 2.16}}, "O": {"Hf": {"number": 0.897, "median_distance_angstrom": 2.106}, "In": {"number": 2.709, "median_distance_angstrom": 2.16}}}, "notes_on_the_results": {"remarks": ["HSE06's highest filled and lowest empty levels at Γ, which may be a defect's, lie 2.82, 2.73, 2.65, 2.55 eV apart in the cells. It puts the six levels on each side of the gap 1.07 eV further apart, on average, than r²SCAN does.", "No Tauc gap is given, since the fitted line ends below the cells' lowest transitions.", "The cells' own indices are 2.139, 2.122, 2.149, 2.174, and those cells' mean density is 7.528 g/cm³."]}, "run_times": ["r²SCAN response to a field in our DFT code, 4 runs (102 atoms): 33 to 44 s each on one H100."]}